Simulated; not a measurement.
{"formula": "AlAsO4", "space_group": "I-4", "property": "electronic permittivity and Born charges", "method": {"name": "HSE06 perturbation theory, with the ions held, on the structure from r²SCAN", "program": "dft", "known_error": "In our tests of HSE06 on 19 crystals without moments, the electronic permittivity was typically 2% from the measured one, and at worst 35% too low."}, "notes": ["The indices and the reflectance, at normal incidence, hold well below the gap and above the vibrations, and the polarisability is by Clausius and Mossotti's relation. A single permittivity is a mean over directions, and the single index and the reflectance follow from the mean electronic permittivity. The principal indices are listed lowest first, and the birefringence is their spread.", "Tensors have x along a and y in the plane of a and b, and a Born tensor is that of the atom at its site's listed position, with a row for each direction of the field.", "The structure's stability wasn't tested in HSE06.", "The remaining notes are on the crystal's structure and ground state.", "A real form can lie above another if it is made at high pressure or temperature. DFT can also misrank two forms, as r²SCAN puts rutile above anatase, and hcp Co above bcc.", "The gap in r²SCAN is typically 20 to 30% too narrow, by our tests."], "caution": "The crystal's structure or ground state is in some doubt; see the notes after the results.", "structure": {"cell": {"a": 5.088, "c": 7.556}, "sites": [["Al", "2a", 0, 0, 0], ["As", "2c", 0, 0.5, 0.25], ["O", "8g", 0.1268, 0.2587, 0.126]], "relaxed_in": "r²SCAN", "starting_structure": "a calculated one from the Materials Project"}, "values": {"electronic_permittivity": 2.24, "refractive_index": 1.5, "principal_refractive_indices": [1.494, 1.494, 1.5], "birefringence": 0.006, "reflectance_below_the_gap": 0.04, "electronic_polarisability_Å3_per_formula_unit": 6.82, "electronic_permittivity_tensor": [[2.23, 0, 0], [0, 2.23, 0], [0, 0, 2.25]], "born_charges_e": [{"site": "Al", "mean": 2.85, "tensor": [[2.81, -0.56, 0], [0.56, 2.81, 0], [0, 0, 2.92]]}, {"site": "As", "mean": 3.45, "tensor": [[3.41, 0.33, 0], [-0.33, 3.41, 0], [0, 0, 3.52]]}, {"site": "O", "mean": -1.57, "tensor": [[-1.07, 0.1, 0.04], [-0.02, -2.04, -0.79], [-0.02, -0.78, -1.61]]}]}, "measured": ["Measured on AlAsO4 (trigonal, P3121): refractive index 1.596 (at 589.6 nm)."], "ground_state": {"method": "r²SCAN", "program": "dft", "energy_above_hull_meV_per_atom": 13, "magnetic_order": "none"}, "notes_on_the_results": {"notes": ["The remaining notes are on the crystal's structure and ground state.", "The crystal lies 13 meV per atom above another structure of this formula, a measured one (COD 9008401) in space group P3_221."]}, "run_times": {"this_property": ["HSE06 single point (6 atoms, 3×3×3 k-mesh): 6 s on 16 vCPUs (AMD EPYC).", "HSE06 DFPT permittivity and Born charges with their ground state (6 atoms, 3×3×3 k-mesh, further k-points of its own for the field's response): 18 s on 16 vCPUs (AMD EPYC).", "Together these used 6.4 vCPU-minutes."]}}